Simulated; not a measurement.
{"formula": "CuV6O15", "space_group": "P-1", "property": "surface energy and work function", "of": {"face": "(0 1 0)", "terminations": ["Cu, with 2 O at 0.24 Å, Cu at 0.48 Å, 2 O at 1.18 Å, 3 O at 1.63 Å, O at 1.76 Å, 2 V at 1.85 Å, 2 O at 2.15 Å and V at 2.58 Å beneath it as cut", "2 O, with 3 O at 0.45 Å beneath it as cut"]}, "method": {"name": "r²SCAN on a slab", "program": "dft", "known_error": "In our r²SCAN tests on four faces of Fe and Ni, work functions were 0.25 to 1.0 eV too low, and Fe's mean surface energy matched measurement; other magnets' are untested."}, "notes": ["The slab was started in the crystal's magnetic order, and no other was tried at the face.", "The surface stress is rough: in our test on one face of a metal, it went from 0.8 to 1.9 N/m with the mesh and the thickness.", "The cut breaks 5.5 Cu–O (1.85 to 2.10 Å) and 2.8 V–O (1.78 Å) bonds per nm², for the two new faces together.", "The slab's two sides differ, so its energy and stress are their means, and any pair of numbers is in the order of the terminations.", "The slab's atoms weren't shaken in DFT, so any distortion that orders the orbitals at the face may have been missed. In our tests with a U on six faces whose ions have a choice of orbitals, shaking lowered two surface energies, by 12 and 23%.", "The slab is bare and stoichiometric. A learned potential (PET-OMat) chose its cut and starting positions, from which r²SCAN relaxed it, with its middle held. A reconstruction may have been missed, and no other thickness was tried.", "The remaining notes are on the crystal's structure and ground state.", "r²SCAN binds monovalent Cu in oxides too weakly against divalent Cu and the metal, by about 0.1 eV for each Cu atom in our test against measurement. So it makes Cu₂O unstable against CuO and Cu, though the real one is stable.", "Without a U, r²SCAN can turn an insulating oxide or halide with moments into a metal.", "r²SCAN can give a metal moments that are too large, or that the real one lacks, and can choose the wrong order."], "caution": "Some of these results are doubtful; see the notes after them.", "structure": {"cell": {"a": 7.193, "b": 7.718, "c": 10.051, "alpha": 105.76, "beta": 90.57, "gamma": 103.09}, "sites": [["Cu", "2i", 0.192, 0.033, 0.369], ["V", "2i", 0.0599, 0.2234, 0.1219], ["V", "2i", 0.138, 0.5853, 0.4079], ["V", "2i", 0.1687, 0.665, 0.0912], ["V", "2i", 0.3298, 0.324, 0.9005], ["V", "2i", 0.3566, 0.433, 0.5947], ["V", "2i", 0.4437, 0.7759, 0.8786], ["O", "1a", 0, 0, 0], ["O", "1d", 0.5, 0, 0], ["O", "2i", 0.0698, 0.1881, 0.2734], ["O", "2i", 0.0953, 0.3783, 0.9521], ["O", "2i", 0.1244, 0.5058, 0.5816], ["O", "2i", 0.1323, 0.5227, 0.2229], ["O", "2i", 0.1685, 0.8061, 0.4508], ["O", "2i", 0.1815, 0.7336, 0.9133], ["O", "2i", 0.2137, 0.8677, 0.2011], ["O", "2i", 0.2735, 0.1281, 0.7923], ["O", "2i", 0.283, 0.2109, 0.5373], ["O", "2i", 0.3165, 0.2645, 0.0804], ["O", "2i", 0.3709, 0.4801, 0.779], ["O", "2i", 0.3787, 0.5287, 0.4308], ["O", "2i", 0.4093, 0.6304, 0.0527], ["O", "2i", 0.4617, 0.8031, 0.7273]], "relaxed_in": "r²SCAN", "starting_structure": "a calculated one from the Alexandria database", "slab": {"atoms": 88, "thickness_A": 14.4, "surface_cell": {"a": 7.19, "b": 10.05, "gamma": 89.4}}}, "values": {"mean_surface_energy_J_per_m2": 0.51, "work_function_eV": [6.62, 6.35], "mean_tensile_surface_stress_averaged_over_directions_N_per_m": -0.1, "outer_atoms_move_out_from_slab_middle_A": [{"Cu": -1.14}, {"O": 0.09}]}, "ground_state": {"method": "r²SCAN", "program": "dft", "energy_above_hull_meV_per_atom": 6, "magnetic_order": "ferrimagnetic", "kind_of_order_is_decided_in_this_method": false}, "notes_on_the_results": {"notes": ["Relaxing moves Cu atoms by up to 1.8 Å, so the values are of a face that has rearranged, and may no longer end as it was cut.", "In r²SCAN+U (U = 1 eV on V) the crystal has a gap of 0.22 eV. Here it's relaxed and cut without the U, which our slabs keep only for closed shells, or for magnets with a clear gap. The slab's d or f electrons may still have settled in other orbitals than the crystal's, which isn't checked directly.", "Another cut of this face gives 0.45 J/m², as the mean of its two sides.", "The remaining notes are on the crystal's structure and ground state.", "The crystal's relaxation began in space group P1 with 44 atoms in the primitive cell, and ended within 0.03 Å of the higher symmetry of space group P-1.", "The magnetic order is undecided, since the lowest states are too close to rank with confidence.", "The ground state's Fermi level lies about 0.5 eV above a gap of about 0.7 eV, with 6 electrons between them for every 44 atoms."]}, "run_times": {"this_property": ["The learned potential PET-OMat, first guess at the structure, which DFT may not use (44 atoms): 27 s on 4 vCPUs (AMD EPYC).", "The learned potential PET-OMat, screening and relaxations of candidate slabs, 4 runs: from 2.9 min (at most 96 atoms, 1 face) to 11 min (at most 164 atoms, 5 faces) on 16 vCPUs (AMD EPYC), summing to 29 min.", "r²SCAN relaxation in a fixed cell (132 atoms, 18 k-points, spin-polarised, cell with vacuum, 9 steps): 15 min on 32 vCPUs (AMD EPYC).", "r²SCAN relaxation in a fixed cell, 4 runs (88 atoms, spin-polarised, cell with vacuum): from 13 min (24 k-points, 8 steps) to 24 min (30 k-points, 16 steps) on 16 vCPUs (AMD EPYC), summing to 63 min.", "r²SCAN single point (132 atoms, 32 k-points, spin-polarised, cell with vacuum): 9.4 min on 32 vCPUs (AMD EPYC).", "r²SCAN single point, 7 runs (spin-polarised): from 7.7 min (44 atoms, 392 k-points) to 17 min (88 atoms, 48 k-points, cell with vacuum) on 16 vCPUs, summing to 78 min.", "Together these used 58 vCPU-hours.", "These runs were for 5 cuts of its faces together."]}}